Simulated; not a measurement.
{"material": "amorphous Y₀.₇Si₀.₃O₁N₀.₄₃ on InGaAs₂", "family": "amorphous insulators on silicon, germanium and other cubic channels", "design": {"channel": "InGaAs2", "host": "Y", "guest": "Si", "share": 0.3, "nitrogen": 0.3}, "what": "one periodic stack of amorphous Y₀.₇Si₀.₃O₁N₀.₄₃ and InGaAs₂(001), with two interfaces", "formula": "Ga24In24Y42As40N28O69Si18", "method": "A stack is periodic, with two abrupt interfaces on InGaAs₂(001), and has no native oxide, interlayer, hydrogen or fixed charge. Both of the channel's faces end in Ga and In. The insulator has just enough extra anions to take the electrons of the faces' cut bonds. The channel is an unstrained, ordered cell of eight atoms, and not a random alloy. The insulator was melted and quenched between the faces by the learned potential PET-MAD, with every mass set to 25 u, under restraints that keep the channel whole, its back bonds free of anions, the anions apart and the film unpolarised. Then r²SCAN relaxed it for up to about eight steps at one k-point, with the channel's inner planes held, and lined up the two sides by the potentials at their atoms. The insulator's edges are medians over 6 cells of the glass alone, which PET-MAD quenched and r²SCAN relaxed. They are from PBE0 with 1/ε∞ of exact exchange, in one snapshot of PET-MAD's zero-point and 300 K vibrations. The channel's edges are HSE06's at r²SCAN's lattice, with the valence edge raised as spin–orbit coupling raises r²SCAN's. The code is our DFT code, but for the channel's lattice and spin–orbit shift and the glass's ε∞, which are VASP's.", "check_against_measurements": {"summary": "This method failed its check, against internal photoemission from one group on 12 channels and photoemission from seven groups on silicon. Between channels, a change in the insulator's conduction edge over the channel's valence edge was 0.68 eV off (root mean square), where 0.5 was allowed and predicting no change gives 0.70. A change of insulator was 0.69 eV off for electrons, against 0.64, and 0.87 for holes, against 0.92. Without silica, both were about twice as far off as predicting no change. Against internal photoemission, the conduction edges of insulators other than silica lay 0.5 eV too low on silicon, on average, and 0.5 eV too high on germanium. Barriers for holes were 0.7 eV too high on average, and Al₂O₃'s and HfO₂'s on silicon 0.9 to 2.3 eV too high. Nine of the alloy channels weren't compared, SiGe among them. The channel's gap, which the barrier for electrons subtracts, is unchecked, as are the density, the permittivity and the bonds.", "properties": {}}, "caveats": ["The potential feels no long-range field, and it sets where the ions near the interface end up, and so the interface's dipole. Melting eight pairs again in r²SCAN moved their mean barriers by up to 0.7 eV, and the standard errors leave that out.", "A stack has a gap if r²SCAN gives it over 0.3 eV at its one k-point. The others are averaged in, and the mean is unsound if they are the majority.", "By our own rule, a cell is partly crystallised if its cations' strongest Bragg peak is over half a perfect crystal's. Glassy ones have 0.15 to 0.4 of it, and some lie between.", "The hybrid's gaps of these glasses can miss those of real films by about 2 eV either way. Silica's is 9.9 eV against a measured 8.9 (Afanas'ev and Stesmans, 2000)."], "this_stack": {"electron_barrier_ev": 2.391, "hole_barrier_ev": 1.676, "r2scan_gap_at_one_k_point_ev": 1.37}, "mean_of_all_stacks": {"electron_barrier_ev": 2.56, "hole_barrier_ev": 1.503, "percent_with_a_gap": 90.0}, "partly_crystallised": false, "strongest_bragg_peak_of_the_cations": 0.144, "mean_atom_of_the_channel_faces": {"bonds_to_insulator_anions": 1.938, "bonds_to_insulator_cations": 0.062, "bonds_along_the_face": 0.0, "share_with_under_four_bonds": 0.062}, "largest_force_left_ev_angstrom": 0.083, "quench_ps": 13.8, "structure_from_learned_potential": {"lattice_angstrom": [[11.782, 0.0, 0.0], [0.0, 11.782, 0.0], [0.0, 0.0, 33.81]], "sites_fractional": [["Ga", 0.0415, 0.0059, 0.4338], ["In", 0.2103, 0.2526, 0.4402], ["Ga", 0.0067, 0.5078, 0.4351], ["In", 0.2539, 0.7226, 0.4383], ["Ga", 0.4803, 0.045, 0.4455], ["In", 0.7154, 0.1914, 0.4395], ["Ga", 0.5101, 0.4917, 0.4249], ["In", 0.7874, 0.8299, 0.4402], ["As", 0.1058, 0.3786, 0.3891], ["As", 0.3701, 0.1461, 0.395], ["As", 0.1392, 0.8658, 0.3924], ["As", 0.3939, 0.6246, 0.3886], ["As", 0.6339, 0.3625, 0.3919], ["As", 0.8913, 0.1258, 0.3929], ["As", 0.6044, 0.8933, 0.3995], ["As", 0.8749, 0.6401, 0.3999], ["Ga", 0.9939, 0.2496, 0.3473], ["In", 0.2572, 0.0052, 0.3489], ["Ga", 0.0014, 0.7486, 0.3514], ["In", 0.2499, 0.4991, 0.3474], ["Ga", 0.5008, 0.2515, 0.3488], ["In", 0.7491, 0.0014, 0.3499], ["Ga", 0.5094, 0.7597, 0.3491], ["In", 0.758, 0.5084, 0.3499], ["As", 0.1151, 0.125, 0.3049], ["As", 0.385, 0.375, 0.3049], ["As", 0.1151, 0.625, 0.3049], ["As", 0.385, 0.875, 0.3049], ["As", 0.6151, 0.125, 0.3049], ["As", 0.885, 0.375, 0.3049], ["As", 0.6151, 0.625, 0.3049], ["As", 0.885, 0.875, 0.3049], ["Ga", 0.0, 0.0, 0.2613], ["In", 0.25, 0.25, 0.2613], ["Ga", 0.0, 0.5, 0.2613], ["In", 0.25, 0.75, 0.2613], ["Ga", 0.5, 0.0, 0.2613], ["In", 0.75, 0.25, 0.2613], ["Ga", 0.5, 0.5, 0.2613], ["In", 0.75, 0.75, 0.2613], ["As", 0.1151, 0.375, 0.2178], ["As", 0.385, 0.125, 0.2178], ["As", 0.1151, 0.875, 0.2178], ["As", 0.385, 0.625, 0.2178], ["As", 0.6151, 0.375, 0.2178], ["As", 0.885, 0.125, 0.2178], ["As", 0.6151, 0.875, 0.2178], ["As", 0.885, 0.625, 0.2178], ["Ga", 0.0, 0.25, 0.1742], ["In", 0.25, 0.0, 0.1742], ["Ga", 0.0, 0.75, 0.1742], ["In", 0.25, 0.5, 0.1742], ["Ga", 0.5, 0.25, 0.1742], ["In", 0.75, 0.0, 0.1742], ["Ga", 0.5, 0.75, 0.1742], ["In", 0.75, 0.5, 0.1742], ["As", 0.1151, 0.125, 0.1307], ["As", 0.385, 0.375, 0.1307], ["As", 0.1151, 0.625, 0.1307], ["As", 0.385, 0.875, 0.1307], ["As", 0.6151, 0.125, 0.1307], ["As", 0.885, 0.375, 0.1307], ["As", 0.6151, 0.625, 0.1307], ["As", 0.885, 0.875, 0.1307], ["Ga", 0.9995, 0.9976, 0.0872], ["In", 0.2444, 0.257, 0.0882], ["Ga", 0.9942, 0.5034, 0.0871], ["In", 0.2475, 0.7545, 0.0846], ["Ga", 0.4968, 0.9991, 0.0896], ["In", 0.7421, 0.2603, 0.0849], ["Ga", 0.5037, 0.4972, 0.0871], ["In", 0.747, 0.7541, 0.0845], ["As", 0.1153, 0.3889, 0.0446], ["As", 0.3731, 0.1184, 0.0483], ["As", 0.1058, 0.877, 0.0369], ["As", 0.4051, 0.638, 0.0455], ["As", 0.6072, 0.3811, 0.0368], ["As", 0.8868, 0.1285, 0.0462], ["As", 0.6126, 0.8943, 0.0433], ["As", 0.8781, 0.6194, 0.0378], ["Ga", 0.001, 0.2569, 0.0046], ["In", 0.2145, 0.0464, 0.0002], ["Ga", 0.9875, 0.7468, 0.9934], ["In", 0.2816, 0.4971, 0.0089], ["Ga", 0.4709, 0.2394, 0.0013], ["In", 0.7469, 0.0284, 0.9993], ["Ga", 0.5175, 0.764, 0.9963], ["In", 0.7074, 0.5478, 0.9897], ["Y", 0.0059, 0.8829, 0.6771], ["O", 0.1189, 0.3886, 0.6323], ["O", 0.7358, 0.1127, 0.5739], ["Y", 0.3963, 0.827, 0.5365], ["N", 0.5666, 0.1572, 0.4729], ["O", 0.1521, 0.192, 0.6888], ["O", 0.7864, 0.3544, 0.5402], ["Y", 0.4474, 0.5462, 0.6045], ["Y", 0.4248, 0.9, 0.8422], ["O", 0.9175, 0.0081, 0.7158], ["N", 0.4342, 0.784, 0.7052], ["Y", 0.6378, 0.0491, 0.5259], ["O", 0.1082, 0.5036, 0.5569], ["Y", 0.9215, 0.1086, 0.5913], ["O", 0.3416, 0.7591, 0.8781], ["Y", 0.6279, 0.1151, 0.9181], ["O", 0.2941, 0.0014, 0.9452], ["Y", 0.0827, 0.5031, 0.9272], ["Y", 0.7748, 0.0835, 0.6774], ["O", 0.0264, 0.2503, 0.5601], ["Y", 0.2386, 0.8224, 0.9289], ["Si", 0.9659, 0.0425, 0.7599], ["O", 0.4671, 0.2214, 0.7794], ["Y", 0.7419, 0.2564, 0.7676], ["Y", 0.0666, 0.876, 0.5665], ["Y", 0.189, 0.3303, 0.5717], ["O", 0.8687, 0.5669, 0.7715], ["Y", 0.9635, 0.7589, 0.8953], ["O", 0.0902, 0.1501, 0.975], ["O", 0.5792, 0.6169, 0.6772], ["N", 0.1198, 0.1133, 0.4663], ["N", 0.6425, 0.7075, 0.9634], ["O", 0.7041, 0.4339, 0.7523], ["Si", 0.4503, 0.6391, 0.6983], ["O", 0.1416, 0.7402, 0.6079], ["O", 0.6248, 0.4975, 0.5968], ["Y", 0.5816, 0.8951, 0.7285], ["N", 0.1873, 0.8948, 0.6866], ["Y", 0.2018, 0.5106, 0.5017], ["O", 0.3532, 0.3415, 0.9928], ["O", 0.1403, 0.3335, 0.9049], ["Si", 0.4004, 0.1002, 0.7797], ["Y", 0.9832, 0.2145, 0.4991], ["O", 0.2559, 0.5132, 0.949], ["O", 0.8184, 0.1185, 0.4883], ["O", 0.2347, 0.9138, 0.544], ["O", 0.4663, 0.5701, 0.7407], ["Y", 0.2561, 0.0752, 0.5165], ["Y", 0.6476, 0.4758, 0.5298], ["O", 0.7884, 0.5981, 0.5306], ["Y", 0.2234, 0.0466, 0.6471], ["Y", 0.4394, 0.2974, 0.506], ["Y", 0.8948, 0.5308, 0.8362], ["N", 0.4986, 0.4828, 0.479], ["Y", 0.4795, 0.6624, 0.9096], ["O", 0.2163, 0.3031, 0.7504], ["O", 0.4654, 0.0178, 0.8924], ["O", 0.364, 0.9401, 0.6291], ["Y", 0.1877, 0.7186, 0.836], ["O", 0.258, 0.3466, 0.8395], ["O", 0.566, 0.7751, 0.859], ["Y", 0.2879, 0.7745, 0.6456], ["Y", 0.1396, 0.0003, 0.8269], ["N", 0.9304, 0.329, 0.9613], ["Y", 0.0118, 0.273, 0.794], ["O", 0.9688, 0.7407, 0.7222], ["Y", 0.8874, 0.7641, 0.7806], ["N", 0.823, 0.5475, 0.6977], ["Y", 0.5357, 0.8819, 0.6234], ["Si", 0.1897, 0.4688, 0.8323], ["Si", 0.4372, 0.5904, 0.5069], ["N", 0.121, 0.862, 0.8776], ["O", 0.5608, 0.9023, 0.5595], ["O", 0.9989, 0.6988, 0.829], ["O", 0.1275, 0.5983, 0.4524], ["O", 0.6602, 0.1669, 0.7195], ["N", 0.0891, 0.1724, 0.8527], ["O", 0.7173, 0.4184, 0.9396], ["O", 0.8757, 0.1301, 0.78], ["N", 0.6513, 0.5748, 0.8816], ["O", 0.377, 0.5127, 0.543], ["Y", 0.3774, 0.3932, 0.7684], ["O", 0.496, 0.4682, 0.9198], ["Si", 0.836, 0.811, 0.6188], ["O", 0.8447, 0.939, 0.6371], ["N", 0.3261, 0.0936, 0.7345], ["O", 0.34, 0.1954, 0.6487], ["O", 0.7647, 0.6928, 0.8253], ["O", 0.3551, 0.5889, 0.6665], ["O", 0.5355, 0.2277, 0.6263], ["Si", 0.1959, 0.1698, 0.7345], ["O", 0.0827, 0.7093, 0.9502], ["O", 0.9891, 0.4206, 0.4822], ["O", 0.3578, 0.3778, 0.6135], ["Si", 0.7363, 0.8133, 0.9442], ["N", 0.9335, 0.9167, 0.4588], ["O", 0.4069, 0.9848, 0.4915], ["O", 0.4056, 0.7632, 0.9582], ["O", 0.7031, 0.7653, 0.6138], ["N", 0.0965, 0.1055, 0.7634], ["O", 0.3241, 0.0666, 0.8182], ["O", 0.4164, 0.3494, 0.7081], ["O", 0.0443, 0.5578, 0.6814], ["Y", 0.6557, 0.6077, 0.7394], ["O", 0.8708, 0.7994, 0.9594], ["Si", 0.8729, 0.9828, 0.4983], ["O", 0.2653, 0.851, 0.8007], ["O", 0.4242, 0.7321, 0.5997], ["Y", 0.2957, 0.894, 0.7381], ["Si", 0.7645, 0.2942, 0.8638], ["Y", 0.9184, 0.4715, 0.5422], ["Si", 0.4066, 0.2423, 0.6075], ["Y", 0.2585, 0.3555, 0.6738], ["N", 0.8405, 0.2243, 0.641], ["O", 0.892, 0.4857, 0.612], ["Y", 0.4893, 0.1894, 0.6947], ["N", 0.3319, 0.6809, 0.4936], ["O", 0.7166, 0.2048, 0.9708], ["N", 0.7479, 0.903, 0.5024], ["N", 0.6283, 0.3224, 0.8737], ["O", 0.6086, 0.9817, 0.6735], ["Y", 0.9479, 0.3598, 0.6656], ["O", 0.2661, 0.5334, 0.7998], ["Y", 0.7408, 0.583, 0.6369], ["O", 0.4836, 0.9814, 0.7771], ["N", 0.9086, 0.341, 0.7359], ["N", 0.4713, 0.175, 0.9499], ["Y", 0.3503, 0.354, 0.9295], ["Si", 0.3786, 0.0941, 0.9213], ["N", 0.3419, 0.1916, 0.566], ["N", 0.2437, 0.32, 0.4994], ["O", 0.7619, 0.7793, 0.8962], ["N", 0.303, 0.1896, 0.8962], ["N", 0.9679, 0.0184, 0.5341], ["Si", 0.201, 0.2474, 0.8692], ["O", 0.9795, 0.9307, 0.7886], ["O", 0.7115, 0.7831, 0.7472], ["Si", 0.622, 0.4459, 0.8998], ["O", 0.0642, 0.9959, 0.6172], ["Si", 0.9364, 0.6405, 0.6908], ["O", 0.8847, 0.803, 0.5741], ["Si", 0.8404, 0.4644, 0.7401], ["Y", 0.6968, 0.2806, 0.5944], ["Y", 0.0598, 0.5779, 0.6172], ["O", 0.5436, 0.6603, 0.528], ["Si", 0.7966, 0.2966, 0.9467], ["O", 0.06, 0.4396, 0.8197], ["Si", 0.6847, 0.7023, 0.8634], ["N", 0.8181, 0.22, 0.9022], ["Y", 0.7082, 0.763, 0.543], ["N", 0.8369, 0.3359, 0.8254], ["N", 0.9059, 0.7164, 0.6481], ["Y", 0.0129, 0.1957, 0.9165], ["N", 0.6982, 0.9526, 0.9463], ["O", 0.9408, 0.5759, 0.8966], ["O", 0.5606, 0.318, 0.5492], ["O", 0.1833, 0.55, 0.8713]]}, "structure_after_r2scan": {"lattice_angstrom": [[11.782, 0.0, 0.0], [0.0, 11.782, 0.0], [0.0, 0.0, 33.81]], "sites_fractional": [["Ga", 0.0382, 0.0007, 0.4326], ["In", 0.2089, 0.2454, 0.4405], ["Ga", 0.005, 0.5011, 0.4348], ["In", 0.2511, 0.714, 0.4387], ["Ga", 0.4777, 0.0338, 0.4447], ["In", 0.7132, 0.1808, 0.4395], ["Ga", 0.506, 0.4838, 0.425], ["In", 0.787, 0.8193, 0.4402], ["As", 0.1055, 0.373, 0.3891], ["As", 0.3702, 0.1424, 0.3949], ["As", 0.139, 0.8608, 0.3924], ["As", 0.394, 0.6217, 0.3887], ["As", 0.6324, 0.3566, 0.3922], ["As", 0.8902, 0.1245, 0.3928], ["As", 0.604, 0.8866, 0.3993], ["As", 0.8752, 0.6356, 0.3993], ["Ga", 0.9925, 0.2476, 0.347], ["In", 0.2553, 0.0029, 0.3493], ["Ga", 0.0011, 0.7473, 0.3514], ["In", 0.2484, 0.497, 0.3481], ["Ga", 0.4989, 0.2492, 0.3489], ["In", 0.7474, 0.9992, 0.3504], ["Ga", 0.508, 0.7574, 0.349], ["In", 0.7545, 0.5046, 0.3505], ["As", 0.1151, 0.125, 0.3049], ["As", 0.385, 0.375, 0.3049], ["As", 0.1151, 0.625, 0.3049], ["As", 0.385, 0.875, 0.3049], ["As", 0.6151, 0.125, 0.3049], ["As", 0.885, 0.375, 0.3049], ["As", 0.6151, 0.625, 0.3049], ["As", 0.885, 0.875, 0.3049], ["Ga", 0.0, 0.0, 0.2613], ["In", 0.25, 0.25, 0.2613], ["Ga", 0.0, 0.5, 0.2613], ["In", 0.25, 0.75, 0.2613], ["Ga", 0.5, 0.0, 0.2613], ["In", 0.75, 0.25, 0.2613], ["Ga", 0.5, 0.5, 0.2613], ["In", 0.75, 0.75, 0.2613], ["As", 0.1151, 0.375, 0.2178], ["As", 0.385, 0.125, 0.2178], ["As", 0.1151, 0.875, 0.2178], ["As", 0.385, 0.625, 0.2178], ["As", 0.6151, 0.375, 0.2178], ["As", 0.885, 0.125, 0.2178], ["As", 0.6151, 0.875, 0.2178], ["As", 0.885, 0.625, 0.2178], ["Ga", 0.0, 0.25, 0.1742], ["In", 0.25, 0.0, 0.1742], ["Ga", 0.0, 0.75, 0.1742], ["In", 0.25, 0.5, 0.1742], ["Ga", 0.5, 0.25, 0.1742], ["In", 0.75, 0.0, 0.1742], ["Ga", 0.5, 0.75, 0.1742], ["In", 0.75, 0.5, 0.1742], ["As", 0.1151, 0.125, 0.1307], ["As", 0.385, 0.375, 0.1307], ["As", 0.1151, 0.625, 0.1307], ["As", 0.385, 0.875, 0.1307], ["As", 0.6151, 0.125, 0.1307], ["As", 0.885, 0.375, 0.1307], ["As", 0.6151, 0.625, 0.1307], ["As", 0.885, 0.875, 0.1307], ["Ga", 0.0014, 0.9963, 0.0869], ["In", 0.2468, 0.2549, 0.088], ["Ga", 0.9957, 0.5018, 0.0868], ["In", 0.2494, 0.7526, 0.0844], ["Ga", 0.4981, 0.9977, 0.0894], ["In", 0.7438, 0.2586, 0.0847], ["Ga", 0.5041, 0.4964, 0.0867], ["In", 0.7488, 0.7523, 0.0844], ["As", 0.1171, 0.3863, 0.0443], ["As", 0.3758, 0.1162, 0.0481], ["As", 0.1087, 0.8748, 0.0366], ["As", 0.4066, 0.637, 0.0449], ["As", 0.609, 0.3793, 0.0366], ["As", 0.8885, 0.1264, 0.046], ["As", 0.6142, 0.8918, 0.0431], ["As", 0.8798, 0.6171, 0.0377], ["Ga", 0.0049, 0.2526, 0.0043], ["In", 0.2194, 0.0428, 0.9997], ["Ga", 0.9907, 0.7434, 0.993], ["In", 0.2845, 0.4934, 0.008], ["Ga", 0.4737, 0.2368, 0.0007], ["In", 0.7491, 0.0248, 0.9988], ["Ga", 0.5208, 0.7607, 0.9957], ["In", 0.711, 0.5438, 0.9895], ["Y", 0.0078, 0.8671, 0.6763], ["O", 0.1182, 0.3777, 0.6319], ["O", 0.7379, 0.0992, 0.5736], ["Y", 0.3944, 0.8164, 0.5356], ["N", 0.5649, 0.1437, 0.4723], ["O", 0.1523, 0.1807, 0.6887], ["O", 0.7882, 0.3409, 0.5392], ["Y", 0.4467, 0.5356, 0.6055], ["Y", 0.4255, 0.8916, 0.8424], ["O", 0.9201, 0.9938, 0.7151], ["N", 0.4348, 0.7728, 0.7051], ["Y", 0.6412, 0.0381, 0.5253], ["O", 0.1059, 0.4944, 0.5569], ["Y", 0.9238, 0.097, 0.5912], ["O", 0.3429, 0.7507, 0.8781], ["Y", 0.6299, 0.1095, 0.9179], ["O", 0.2978, 0.9937, 0.9453], ["Y", 0.0839, 0.493, 0.9277], ["Y", 0.7752, 0.0695, 0.6772], ["O", 0.0301, 0.2355, 0.5597], ["Y", 0.2399, 0.8146, 0.9294], ["Si", 0.9665, 0.0298, 0.7594], ["O", 0.4684, 0.2104, 0.7781], ["Y", 0.7422, 0.2442, 0.7672], ["Y", 0.0655, 0.863, 0.567], ["Y", 0.1896, 0.3207, 0.5715], ["O", 0.8691, 0.5544, 0.7714], ["Y", 0.9653, 0.7489, 0.8954], ["O", 0.093, 0.1445, 0.975], ["O", 0.5769, 0.6034, 0.6768], ["N", 0.117, 0.106, 0.4654], ["N", 0.6467, 0.7032, 0.9637], ["O", 0.7029, 0.4213, 0.7528], ["Si", 0.4492, 0.6282, 0.6982], ["O", 0.1357, 0.7312, 0.6108], ["O", 0.6228, 0.4852, 0.596], ["Y", 0.5831, 0.8838, 0.7278], ["N", 0.1882, 0.8831, 0.6872], ["Y", 0.1986, 0.5005, 0.5014], ["O", 0.3554, 0.3376, 0.9921], ["O", 0.1411, 0.3239, 0.9047], ["Si", 0.4009, 0.0897, 0.7788], ["Y", 0.9798, 0.205, 0.4993], ["O", 0.2591, 0.5082, 0.9478], ["O", 0.818, 0.106, 0.4879], ["O", 0.2317, 0.9004, 0.5432], ["O", 0.4642, 0.5582, 0.7404], ["Y", 0.2484, 0.0621, 0.5161], ["Y", 0.6454, 0.4623, 0.5294], ["O", 0.7854, 0.5854, 0.5295], ["Y", 0.2235, 0.0345, 0.6479], ["Y", 0.4372, 0.2812, 0.5066], ["Y", 0.8986, 0.5209, 0.8359], ["N", 0.4931, 0.47, 0.4789], ["Y", 0.4802, 0.654, 0.9096], ["O", 0.2158, 0.2913, 0.7505], ["O", 0.4682, 0.0115, 0.8921], ["O", 0.3631, 0.9292, 0.6284], ["Y", 0.1902, 0.7082, 0.8365], ["O", 0.2577, 0.3355, 0.8391], ["O", 0.5684, 0.7676, 0.8591], ["Y", 0.288, 0.764, 0.6458], ["Y", 0.1392, 0.9898, 0.827], ["N", 0.9332, 0.3245, 0.9613], ["Y", 0.012, 0.2614, 0.7936], ["O", 0.9661, 0.7269, 0.7215], ["Y", 0.8878, 0.7523, 0.7804], ["N", 0.8184, 0.5343, 0.6978], ["Y", 0.5346, 0.8722, 0.6218], ["Si", 0.19, 0.4578, 0.8315], ["Si", 0.4345, 0.5786, 0.5071], ["N", 0.1232, 0.8533, 0.8775], ["O", 0.5595, 0.8924, 0.5577], ["O", 0.0015, 0.6881, 0.8285], ["O", 0.1244, 0.5917, 0.4523], ["O", 0.6607, 0.152, 0.7194], ["N", 0.0893, 0.162, 0.8527], ["O", 0.7202, 0.4128, 0.9399], ["O", 0.875, 0.1171, 0.779], ["N", 0.6512, 0.5667, 0.8815], ["O", 0.3769, 0.5026, 0.5439], ["Y", 0.3763, 0.3826, 0.7679], ["O", 0.4986, 0.4606, 0.9209], ["Si", 0.8349, 0.796, 0.6186], ["O", 0.8463, 0.9238, 0.6369], ["N", 0.3257, 0.0837, 0.7339], ["O", 0.3406, 0.1829, 0.6483], ["O", 0.7679, 0.6832, 0.826], ["O", 0.3531, 0.5797, 0.6664], ["O", 0.5357, 0.2178, 0.6258], ["Si", 0.1955, 0.1585, 0.7345], ["O", 0.0849, 0.7021, 0.9502], ["O", 0.9888, 0.4134, 0.4818], ["O", 0.3571, 0.3658, 0.6135], ["Si", 0.74, 0.8079, 0.9442], ["N", 0.9326, 0.9084, 0.4571], ["O", 0.3965, 0.974, 0.4889], ["O", 0.4086, 0.7578, 0.9577], ["O", 0.7012, 0.7533, 0.6129], ["N", 0.0963, 0.0937, 0.7632], ["O", 0.325, 0.0565, 0.8174], ["O", 0.4152, 0.3389, 0.7074], ["O", 0.0392, 0.5422, 0.6816], ["Y", 0.6532, 0.5944, 0.74], ["O", 0.8752, 0.7946, 0.9586], ["Si", 0.8744, 0.9708, 0.4978], ["O", 0.2674, 0.8399, 0.8009], ["O", 0.4236, 0.722, 0.599], ["Y", 0.2978, 0.8828, 0.7385], ["Si", 0.7671, 0.2872, 0.8641], ["Y", 0.916, 0.4624, 0.5419], ["Si", 0.4064, 0.2308, 0.6072], ["Y", 0.2572, 0.3421, 0.6735], ["N", 0.8412, 0.2111, 0.6406], ["O", 0.8891, 0.4733, 0.6114], ["Y", 0.4896, 0.1793, 0.6947], ["N", 0.3287, 0.669, 0.4938], ["O", 0.7178, 0.2003, 0.9713], ["N", 0.7501, 0.8898, 0.5022], ["N", 0.6314, 0.3156, 0.8745], ["O", 0.6085, 0.9686, 0.6724], ["Y", 0.9467, 0.348, 0.6657], ["O", 0.2672, 0.5211, 0.7989], ["Y", 0.7376, 0.5701, 0.6367], ["O", 0.4836, 0.9711, 0.7759], ["N", 0.9066, 0.3282, 0.7356], ["N", 0.4735, 0.1681, 0.9498], ["Y", 0.3509, 0.3471, 0.9288], ["Si", 0.3814, 0.0871, 0.9212], ["N", 0.3423, 0.1818, 0.5652], ["N", 0.2423, 0.3115, 0.4992], ["O", 0.7643, 0.7707, 0.8964], ["N", 0.3044, 0.1809, 0.8962], ["N", 0.9697, 0.0061, 0.5336], ["Si", 0.2015, 0.2368, 0.8694], ["O", 0.9792, 0.9187, 0.7885], ["O", 0.7094, 0.7691, 0.7471], ["Si", 0.6243, 0.4386, 0.9005], ["O", 0.0658, 0.9846, 0.6169], ["Si", 0.932, 0.6261, 0.6907], ["O", 0.8855, 0.7872, 0.574], ["Si", 0.8391, 0.4521, 0.7402], ["Y", 0.6982, 0.2673, 0.594], ["Y", 0.0566, 0.5653, 0.6176], ["O", 0.5427, 0.6492, 0.5265], ["Si", 0.7992, 0.2908, 0.9472], ["O", 0.061, 0.4288, 0.8182], ["Si", 0.6866, 0.6939, 0.8638], ["N", 0.8209, 0.2144, 0.9027], ["Y", 0.707, 0.7505, 0.5426], ["N", 0.8383, 0.3248, 0.8249], ["N", 0.9025, 0.7002, 0.6477], ["Y", 0.0138, 0.1853, 0.9164], ["N", 0.7034, 0.9478, 0.9454], ["O", 0.9435, 0.5657, 0.8965], ["O", 0.5639, 0.302, 0.5479], ["O", 0.183, 0.5388, 0.8704]]}, "definitions": "The barrier for holes is the channel's valence edge less the insulator's, and that for electrons is the insulator's conduction edge less the channel's. By our own rule, the glass's valence edge passes over one filled level for every 20 anions, which in oxides usually puts it 0.2 to 0.7 eV under the highest, and with nitrogen can put it further. Its conduction edge passes over up to as many empty levels that are spread over fewer than ten atoms.", "run_times": ["r²SCAN and HSE06 on the channel's crystal in our DFT code (8 atoms): 279 s on 16 vCPUs (AMD EPYC).", "melt, quench and vibrations of the glass with PET-MAD, 6 runs (107 atoms): 1,615 to 1,729 s each on 4 vCPUs (Intel Xeon).", "r²SCAN relaxation of the glass in our DFT code, 6 runs (107 atoms): 178 to 528 s each on 16 vCPUs (AMD EPYC, Intel Xeon).", "levels of the glass in our DFT code, once with HSE06 and twice with dielectric-dependent PBE0, 6 runs (107 atoms): 208 to 391 s each on 16 vCPUs (AMD EPYC, Intel Xeon).", "melt and quench of the insulator on the channel with PET-MAD, 10 runs (245 atoms): 711 to 1,423 s each on 16 vCPUs (Intel Xeon).", "r²SCAN relaxation of the stack in our DFT code, 10 runs (245 atoms): 233 to 902 s each on 16 vCPUs (AMD EPYC, Intel Xeon)."]}